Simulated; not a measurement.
{"formula": "Pd2SnBi", "space_group": "Pmmn", "property": "orbital make-up of the electronic states", "method": {"name": "r²SCAN, with Löwdin's projections of the states", "program": "our DFT code", "known_error": "In our tests on 61 crystals, our DFT code and VASP agreed within 0.05 eV on a centre and 1 point on a share nine times in ten, but another choice of orbitals often changes a share by 10 to 60% of itself, and typically moves a centre by 0.1 eV, or by 0.3 for an early metal's d and 0.7 for a metal's p."}, "notes": ["Our DFT code projects the states on free atoms' orbitals, made orthogonal by Löwdin's method, and our own script averages over energy, so counts and shares are approximate.", "A shell's centre is the mean energy of the middle 80% of its filled states, over all its element's atoms, and its marks are the means around their 10% and 90% points. Its count includes its share of the bonds, so a formally empty shell has one too.", "Energies are from the Fermi level, and states are counted down to −12 eV, or −17 for Sn 5s, Sn 5p, Bi 6s and Bi 6p. A shell may have gaps between its marks, so its centre is a mean and needn't be a level. Weight in a distant band can pull a mark far out, and the centre too.", "Densities of states are of both spins, and are converged to about 5%, except beside narrow peaks and in dips. Those at the Fermi level are averaged over about 0.1 eV, so beside a steep edge they take in its tail.", "The rest of the states lies in shells that aren't named, such as most elements' outer s, or in no orbital, as between the atoms. Most metals' empty p shells aren't projected on, so their neighbours' counts and shares take in part of that weight.", "These states are calculated without spin–orbit coupling, which would split Bi 6p and Sn 5p."], "values": {"filled_shells": {"Pd 4d": {"electrons_per_atom": 9.3, "centre_eV": -3.35, "lower_mark_eV": -4.8, "upper_mark_eV": -1.9}, "Sn 5s": {"electrons_per_atom": 1.5, "centre_eV": -7.55, "lower_mark_eV": -9.0, "upper_mark_eV": -2.2}, "Sn 5p": {"electrons_per_atom": 2.4, "centre_eV": -3.23, "lower_mark_eV": -5.9, "upper_mark_eV": -0.6}, "Bi 6s": {"electrons_per_atom": 1.8, "centre_eV": -11.02, "lower_mark_eV": -12.2, "upper_mark_eV": -4.5}, "Bi 6p": {"electrons_per_atom": 3.1, "centre_eV": -3.17, "lower_mark_eV": -5.5, "upper_mark_eV": -0.5}}, "states_at_the_fermi_level_per_eV_per_atom": 0.47, "mean_states_per_eV_per_atom_in_ranges_from_the_fermi_level": {"−1.5 to 0 eV": 0.48, "−0.3 to 0 eV": 0.48, "0 to 0.3 eV": 0.4, "0 to 1.5 eV": 0.39}, "shares_at_the_fermi_level_percent": {"Pd 4d": 33, "Bi 6p": 27, "Sn 5p": 25, "Sn 5s": 5, "Bi 6s": 3, "the rest": 6}, "states_at_the_fermi_level_per_eV_per_atom_of_its_element": {"Pd 4d": 0.31, "Sn 5s": 0.095, "Sn 5p": 0.48, "Bi 6s": 0.056, "Bi 6p": 0.52}}, "structure": {"origin_choice": 2, "cell": {"a": 4.168, "b": 5.649, "c": 7.249}, "sites": [["Pd", "4e", 0.25, 0.5029, 0.2348], ["Sn", "2a", 0.25, 0.25, 0.9175], ["Bi", "2b", 0.25, 0.75, 0.5841]], "relaxed_in": "r²SCAN", "starting_structure": "a calculated one from the Alexandria database"}, "ground_state": {"method": "r²SCAN", "program": "our DFT code", "energy_above_hull_meV_per_atom": 13, "magnetic_order": "none"}, "notes_on_the_results": {"notes": ["Within 1.5 eV of the Fermi level the density of states, per eV and atom and averaged over about 0.1 eV, is highest (0.50) at −1.05 eV. Within 1.5 eV of the Fermi level it is lowest (0.35) at +0.35 eV."]}, "run_times": {"this_property": ["Our DFT code, r²SCAN single point with density of states (8 atoms, 315 k-points, 1,728-point k-mesh for the density of states): 25 s on 16 vCPUs (AMD EPYC)."]}}